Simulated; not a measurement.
{"formula": "Sr3MoN4", "space_group": "Pmn2_1", "property": "electric field gradients and quadrupole couplings", "method": {"name": "r²SCAN", "program": "dft", "known_error": "In our tests on 74 crystals, 83 quadrupole couplings of various elements lay typically 10% from the measured ones, and within 25% four times in five, though small ones can be far off."}, "notes": ["The gradients are for atoms at rest. Vzz is the tensor's principal value of largest size. A coupling is the size of eQVzz/h, for the isotope's tabulated quadrupole moment Q (Stone, IAEA, INDC(NDS)-0833, 2021). A site's number counts its element's sites in the structure's order.", "The remaining notes are on the crystal's structure and ground state.", "The gap in r²SCAN is typically 20 to 30% too narrow, by our tests."], "caution": "Some of these results are doubtful; see the notes after them.", "values": {"sites": {"Sr1": {"Vzz_1e21_V_per_m2": 2.57, "asymmetry": 0.68, "isotope": "87Sr", "quadrupole_coupling_size_MHz": 19.0, "highest_NQR_line_MHz": 3.04}, "Sr2": {"Vzz_1e21_V_per_m2": -3.76, "asymmetry": 0.81, "isotope": "87Sr", "quadrupole_coupling_size_MHz": 27.7, "highest_NQR_line_MHz": 4.36}, "Mo": {"Vzz_1e21_V_per_m2": 8.54, "asymmetry": 0.35, "isotope": "95Mo", "quadrupole_coupling_size_MHz": 4.54, "highest_NQR_line_MHz": 1.33}, "N1": {"Vzz_1e21_V_per_m2": 1.29, "asymmetry": 0.1, "Vzz_axis": "at 80° to its shortest bond (to Mo)", "isotope": "14N", "quadrupole_coupling_size_MHz": 0.64, "highest_NQR_line_MHz": 0.495}, "N2": {"Vzz_1e21_V_per_m2": -0.57, "asymmetry": 0.82, "Vzz_axis": "along a", "isotope": "14N", "quadrupole_coupling_size_MHz": 0.282, "highest_NQR_line_MHz": 0.27}, "N3": {"Vzz_1e21_V_per_m2": 1.19, "asymmetry": 0.68, "Vzz_axis": "at 69° to its shortest bond (to Mo)", "isotope": "14N", "quadrupole_coupling_size_MHz": 0.587, "highest_NQR_line_MHz": 0.54}}}, "structure": {"cell": {"a": 7.936, "b": 6.904, "c": 5.628}, "sites": [["Sr", "2a", 0, 0.1429, 0], ["Sr", "4b", 0.243, 0.3257, 0.4991], ["Mo", "2a", 0, 0.8208, 0.4624], ["N", "2a", 0, 0.0871, 0.5393], ["N", "2a", 0, 0.8157, 0.1368], ["N", "4b", 0.2021, 0.6922, 0.5465]], "relaxed_in": "r²SCAN", "starting_structure": "a calculated one from the Alexandria database"}, "ground_state": {"method": "r²SCAN", "program": "dft", "energy_above_hull_meV_per_atom": 59, "magnetic_order": "none"}, "notes_on_the_results": {"notes": ["By Löwdin's projections, N1's p orbital along the axis of Vzz holds 1.38 electrons, and the two across it 1.40 each on average; N2's p orbital along the axis of Vzz holds 1.40 electrons, and the two across it 1.35 each on average; N3's p orbital along the axis of Vzz holds 1.38 electrons, and the two across it 1.40 each on average. These counts move charge from anions to cations, so they compare only between sites with like neighbours, and to about 0.03 electron. In our tests an imbalance of under 0.2 electron followed the gradient poorly.", "Where the asymmetry is near 1, Vzz's sign and axis say little.", "The remaining notes are on the crystal's structure and ground state.", "The crystal lies 59 meV per atom above another structure of this formula, a measured one (COD 8101306) in space group C2/c."]}, "run_times": {"this_property": ["r²SCAN single point with electric field gradients (16 atoms, 120 k-points): 22 s on 4 vCPUs (AMD EPYC).", "r²SCAN single point (16 atoms, 120 k-points): 24 s on 4 vCPUs (AMD EPYC).", "Together these used 3.1 vCPU-minutes."]}}